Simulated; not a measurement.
{"formula": "C6H12CuN2O8", "space_group": "Fdd2", "property": "electric field gradients and quadrupole couplings", "method": {"name": "r²SCAN+rVV10", "program": "dft", "known_error": "In our tests on 74 crystals, none a known magnet or with a U, 83 quadrupole couplings lay typically 10% from the measured ones, but small ones can be far off, and in four salts with nearly degenerate d orbitals Fe's Mössbauer splittings were mostly 1.6 to 3 times too large."}, "notes": ["The gradients are for atoms at rest. Vzz is the tensor's principal value of largest size. A coupling is the size of eQVzz/h, for the isotope's tabulated quadrupole moment Q (Stone, IAEA, INDC(NDS)-0833, 2021). A site's number counts its element's sites in the structure's order.", "The gradients are those of the magnetic state, whose order, uneven filling of the orbitals or slight distortion can give a site a gradient or an asymmetry that the structure's symmetry forbids. Where it makes a site's atoms differ, the largest is given. An NQR line leaves out the hyperfine field of that order, which would split it.", "Our tests had no ²H, and no ¹⁴N in a molecule. Where water or a CH₃, NH₃ or NH₄ group turns, a measured coupling is an average, and can be far smaller.", "The remaining notes are on the crystal's structure and ground state.", "r²SCAN binds monovalent Cu in oxides too weakly against divalent Cu and the metal, by about 0.1 eV for each Cu atom in our test against measurement. So it makes Cu₂O unstable against CuO and Cu, though the real one is stable.", "Without a U, the gap in r²SCAN+rVV10 of a compound with moments on an open d shell can be several times too narrow.", "r²SCAN+rVV10 can choose the wrong magnetic order, or give one to a crystal that really has none."], "caution": "Some of these results are doubtful; see the notes after them.", "values": {"sites": {"N": {"Vzz_1e21_V_per_m2": 0.73, "asymmetry": 0.93, "isotope": "14N", "quadrupole_coupling_size_MHz": 0.361, "highest_NQR_line_MHz": 0.354}, "H1": {"Vzz_1e21_V_per_m2": 2.89, "asymmetry": 0.02, "isotope": "2H", "quadrupole_coupling_size_MHz": 0.199, "highest_NQR_line_MHz": 0.151}, "H2": {"Vzz_1e21_V_per_m2": 2.59, "asymmetry": 0.01, "isotope": "2H", "quadrupole_coupling_size_MHz": 0.179, "highest_NQR_line_MHz": 0.135}, "H3": {"Vzz_1e21_V_per_m2": 2.76, "asymmetry": 0.04, "isotope": "2H", "quadrupole_coupling_size_MHz": 0.191, "highest_NQR_line_MHz": 0.145}, "H4": {"Vzz_1e21_V_per_m2": 2.27, "asymmetry": 0.01, "isotope": "2H", "quadrupole_coupling_size_MHz": 0.157, "highest_NQR_line_MHz": 0.118}, "H5": {"Vzz_1e21_V_per_m2": 2.53, "asymmetry": 0.02, "isotope": "2H", "quadrupole_coupling_size_MHz": 0.175, "highest_NQR_line_MHz": 0.132}, "H6": {"Vzz_1e21_V_per_m2": 2.62, "asymmetry": 0.01, "isotope": "2H", "quadrupole_coupling_size_MHz": 0.181, "highest_NQR_line_MHz": 0.136}, "Cu": {"Vzz_1e21_V_per_m2": -14.7, "asymmetry": 0.14, "Vzz_axis": "at 87° to its shortest bond (to O)", "isotope": "63Cu", "quadrupole_coupling_size_MHz": 78.4, "highest_NQR_line_MHz": 39.3}, "C1": {"Vzz_1e21_V_per_m2": -0.91, "asymmetry": 0.66}, "C2": {"Vzz_1e21_V_per_m2": 3.74, "asymmetry": 0.31}, "C3": {"Vzz_1e21_V_per_m2": 4.0, "asymmetry": 0.35}, "O1": {"Vzz_1e21_V_per_m2": 10.1, "asymmetry": 0.91, "isotope": "17O", "quadrupole_coupling_size_MHz": 6.28, "highest_NQR_line_MHz": 1.69}, "O2": {"Vzz_1e21_V_per_m2": -11.0, "asymmetry": 0.81, "isotope": "17O", "quadrupole_coupling_size_MHz": 6.8, "highest_NQR_line_MHz": 1.86}, "O3": {"Vzz_1e21_V_per_m2": -13.0, "asymmetry": 0.47, "isotope": "17O", "quadrupole_coupling_size_MHz": 8.02, "highest_NQR_line_MHz": 2.31}, "O4": {"Vzz_1e21_V_per_m2": -12.4, "asymmetry": 0.64, "isotope": "17O", "quadrupole_coupling_size_MHz": 7.66, "highest_NQR_line_MHz": 2.15}}}, "structure": {"cell": {"a": 13.39, "b": 16.293, "c": 9.045}, "sites": [["N", "16b", 0.0702, 0.1015, 0], ["H", "16b", -0.005, 0.0889, 0.0068], ["H", "16b", 0.0495, 0.2946, 0.9872], ["H", "16b", 0.0677, 0.2566, 0.4984], ["H", "16b", 0.0831, 0.1343, 0.9025], ["H", "16b", 0.0905, 0.1355, 0.0921], ["H", "16b", 0.1072, 0.0457, 1.0018], ["Cu", "8a", 0, 0, 0.4944], ["C", "16b", 0.0318, 0.1968, 0.4949], ["C", "16b", 0.0526, 0.1525, 0.6392], ["C", "16b", 0.0619, 0.1513, 0.3567], ["O", "16b", 0.037, 0.0758, 0.6506], ["O", "16b", 0.0365, 0.0773, 0.3383], ["O", "16b", 0.0826, 0.1946, 0.7462], ["O", "16b", 0.1112, 0.1894, 0.2592]], "relaxed_in": "r²SCAN+rVV10", "starting_structure": "a measured one from the Crystallography Open Database"}, "ground_state": {"method": "r²SCAN+rVV10", "program": "dft", "energy_above_hull_meV_per_atom": 82, "magnetic_order": "ferromagnetic", "kind_of_order_is_decided_in_this_method": false}, "notes_on_the_results": {"notes": ["Among the atoms of Cu, Vzz lies along 2 different directions.", "By Löwdin's projections, Cu's d orbitals hold 9.26 electrons, and dxy + dx²−y² − (dxz + dyz)/2 − dz² is −0.63, with z along the axis of Vzz. These counts move charge from anions to cations, so they compare only between sites with like neighbours, and to about 0.03 electron. A positive imbalance makes Vzz more positive, but uneven p orbitals, which aren't counted, often outweigh it.", "Where the asymmetry is near 1, Vzz's sign and axis say little.", "The remaining notes are on the crystal's structure and ground state.", "The magnetic order is undecided, since the lowest states are too close to rank with confidence."]}, "run_times": {"this_property": ["r²SCAN+rVV10 single point with electric field gradients (58 atoms, 128 k-points, spin-polarised): 1.9 min on 16 vCPUs (AMD EPYC).", "r²SCAN+rVV10 single point (58 atoms, 128 k-points, spin-polarised): 2.1 min on 16 vCPUs (AMD EPYC).", "Together these used 64 vCPU-minutes."]}}